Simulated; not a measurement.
{"formula": "Ba5Sb2OS", "space_group": "P4/mmm", "property": "orbital make-up of the electronic states", "method": {"name": "r²SCAN+rVV10, with Löwdin's projections of the states", "program": "our DFT code", "known_error": "In our tests on 61 crystals, our DFT code and VASP agreed within 0.05 eV on a centre and 1 point on a share nine times in ten, but another choice of orbitals often changes a share by 10 to 60% of itself, and typically moves a centre by 0.1 eV, or by 0.3 for an early metal's d and 0.7 for a metal's p."}, "notes": ["Our DFT code projects the states on free atoms' orbitals, made orthogonal by Löwdin's method, and our own script averages over energy, so counts and shares are approximate.", "A shell's centre is the mean energy of the middle 80% of its filled states, over all its element's atoms, and its marks are the means around their 10% and 90% points. Its count includes its share of the bonds, so a formally empty shell has one too.", "What a shell has below the lowest energy that is counted, as in the 2s bands of N, O and F, is left out, so its count can be short.", "Energies are from the valence-band top, and states are counted down to −12 eV, or −17 for Ba 5p and Sb 5s. A shell may have gaps between its marks, so its centre is a mean and needn't be a level. Weight in a distant band can pull a mark far out, and the centre too.", "The shares of the highest filled and the lowest empty state are means over any states that are degenerate with them. Those within 0.3 eV can differ, since a flatter band nearby can outweigh that state.", "The rest of the states lies in shells that aren't named, such as most elements' outer s, or in no orbital, as between the atoms. Most metals' empty p shells aren't projected on, so their neighbours' counts and shares take in part of that weight.", "The empty d shell of Ba is projected on for the shares, and not for the counts.", "The d shell of Ba is wide enough to take in part of the neighbours' states, so its weight in the filled states can be too high.", "These states are calculated without spin–orbit coupling, which would split Ba 5p and Sb 5p.", "The remaining notes are on the crystal's structure and ground state.", "Without spin–orbit coupling, a narrow gap in r²SCAN+rVV10 of a compound of Sb, Te, Hg or Tl can be too wide as well as too narrow.", "With spin–orbit coupling a gap in r²SCAN+rVV10 is usually too narrow, so it needn't be nearer the real one than the gap without."], "structure": {"cell": {"a": 5.138, "c": 12.299}, "sites": [["Ba", "1a", 0, 0, 0], ["Ba", "2e", 0, 0.5, 0.5], ["Ba", "2h", 0.5, 0.5, 0.2454], ["Sb", "2g", 0, 0, 0.2904], ["O", "1d", 0.5, 0.5, 0.5], ["S", "1c", 0.5, 0.5, 0]], "relaxed_in": "r²SCAN+rVV10", "starting_structure": "a calculated one from the Alexandria database"}, "values": {"filled_shells": {"Ba 5p": {"electrons_per_atom": 5.9, "centre_eV": -13.45, "lower_mark_eV": -14.1, "upper_mark_eV": -12.5}, "Sb 5s": {"electrons_per_atom": 1.8, "centre_eV": -7.85, "lower_mark_eV": -8.1, "upper_mark_eV": -7.7}, "Sb 5p": {"electrons_per_atom": 4.9, "centre_eV": -1.05, "lower_mark_eV": -1.6, "upper_mark_eV": -0.6}, "O 2p": {"electrons_per_atom": 5.3, "centre_eV": -2.88, "lower_mark_eV": -3.5, "upper_mark_eV": -1.9}, "S 3p": {"electrons_per_atom": 5.4, "centre_eV": -2.37, "lower_mark_eV": -2.8, "upper_mark_eV": -2.0}}, "shares_within_0.3_eV_of_the_valence_band_top_percent": {"Sb 5p": 83, "Ba 5d": 12, "the rest": 5}, "shares_within_0.3_eV_of_the_conduction_band_bottom_percent": {"Ba 5d": 93, "Sb 5p": 3, "S 3p": 1, "the rest": 3}, "shares_of_the_highest_filled_state_percent": {"Sb 5p": 93, "Ba 5d": 2, "the rest": 5}, "shares_of_the_lowest_empty_state_percent": {"Ba 5d": 97, "the rest": 3}}, "ground_state": {"method": "r²SCAN+rVV10", "program": "our DFT code", "energy_above_hull_meV_per_atom": 69, "magnetic_order": "none"}, "notes_on_the_results": {"notes": ["The highest energy at which Ba 5p holds most of the states is −12.30 eV, and the next band begins 0.55 eV above that."]}, "run_times": {"this_property": ["Our DFT code, r²SCAN+rVV10 single point with density of states, 2 runs (9 atoms, 108 k-points, 605-point k-mesh for the density of states): 19 to 27 s each on 16 vCPUs (AMD EPYC).", "Of these, the runs added for the analysis of the shells (methods run: r²SCAN+rVV10) used 7.2 vCPU-minutes.", "Of these, the runs added for the analysis of the band edges (methods run: r²SCAN+rVV10) used 5.1 vCPU-minutes.", "A calculation may also rest on runs that weren't added for it."]}}